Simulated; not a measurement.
{"formula": "La2MnNi3Sb4", "space_group": "P-4m2", "property": "Bader charges", "method": {"name": "r²SCAN, with Bader's analysis of the density", "program": "our DFT code", "known_error": "In our tests on over 100 crystals, our DFT code's and VASP's mean charges of an element differed by 0.01 e in the median, and by about 0.3 e at most, in perchlorates, where our DFT code's match a calculation with all the electrons."}, "notes": ["Sites are numbered by element in the order of the structure's list, and are given only where an element's atoms differ by 0.05 e or more.", "A Bader charge is not an oxidation state: in a salt it's usually smaller, and in an alloy it also counts how the atoms share the space.", "Our own script averages the atoms' charges, and gives any maximum of the density on a bond between two like atoms of a non-metal or metalloid to those atoms.", "Electrons between the atoms, as in an electride, count as an atom's unless the density has a maximum there.", "The values leave out spin–orbit coupling.", "The remaining notes are on the crystal's structure and ground state.", "r²SCAN can give a metal moments that are too large, or that the real one lacks, and can choose the wrong order."], "values": {"mean_charges_e": {"La": 1.53, "Mn": 0.5, "Ni": -0.41, "Sb": -0.58}, "charges_of_unlike_sites_e": {"Ni1": -0.34, "Ni2": -0.45, "Sb1": -0.26, "Sb2": -0.25, "Sb3": -0.91}, "mean_basin_volumes_Å3": {"La": 22.6, "Mn": 14.7, "Ni": 15.7, "Sb": 25.9}}, "structure": {"cell": {"a": 4.517, "c": 10.313}, "sites": [["La", "2g", 0, 0.5, 0.2523], ["Mn", "1a", 0, 0, 0], ["Ni", "1b", 0.5, 0.5, 0], ["Ni", "2g", 0, 0.5, 0.6152], ["Sb", "1c", 0.5, 0.5, 0.5], ["Sb", "1d", 0, 0, 0.5], ["Sb", "2g", 0, 0.5, 0.862]], "relaxed_in": "r²SCAN", "starting_structure": "a calculated one from the Alexandria database"}, "ground_state": {"method": "r²SCAN", "program": "our DFT code", "energy_above_hull_meV_per_atom": 80, "magnetic_order": "antiferromagnetic"}, "run_times": {"this_property": ["Our DFT code, r²SCAN single point with Bader charges (20 atoms, 256 k-points, spin-polarised): 71 s on 16 vCPUs (AMD EPYC)."]}}